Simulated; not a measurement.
{"material": "amorphous B₀.₉Mg₀.₁O₀.₈₈N₀.₃₈ on Ge", "family": "amorphous insulators on silicon, germanium and other cubic channels", "design": {"channel": "Ge", "host": "B", "guest": "Mg", "share": 0.1, "nitrogen": 0.3}, "what": "one periodic stack of amorphous B₀.₉Mg₀.₁O₀.₈₈N₀.₃₈ and Ge(001), with two interfaces", "formula": "Mg8B69Ge88N33O78", "method": "A stack is periodic, with two abrupt interfaces on Ge(001), and has no native oxide, interlayer, hydrogen or fixed charge. The insulator has just enough extra anions to take the electrons of the faces' cut bonds. The insulator was melted and quenched between the faces by the learned potential PET-MAD, with every mass set to 25 u, under restraints that keep the channel whole, its back bonds free of anions, the anions apart and the film unpolarised. Then r²SCAN relaxed it for up to about eight steps at one k-point, with the channel's inner planes held, and lined up the two sides by the potentials at their atoms. The insulator's edges are medians over 6 cells of the glass alone, which PET-MAD quenched and r²SCAN relaxed. They are from PBE0 with 1/ε∞ of exact exchange, in one snapshot of PET-MAD's zero-point and 300 K vibrations. The channel's edges are HSE06's at r²SCAN's lattice, with the valence edge raised as spin–orbit coupling raises r²SCAN's. The code is our DFT code, but for the channel's lattice and spin–orbit shift and the glass's ε∞, which are VASP's.", "check_against_measurements": {"summary": "This method failed its check, against internal photoemission from one group on 12 channels and photoemission from seven groups on silicon. Between channels, a change in the insulator's conduction edge over the channel's valence edge was 0.68 eV off (root mean square), where 0.5 was allowed and predicting no change gives 0.70. A change of insulator was 0.69 eV off for electrons, against 0.64, and 0.87 for holes, against 0.92. Without silica, both were about twice as far off as predicting no change. Against internal photoemission, the conduction edges of insulators other than silica lay 0.5 eV too low on silicon, on average, and 0.5 eV too high on germanium. Barriers for holes were 0.7 eV too high on average, and Al₂O₃'s and HfO₂'s on silicon 0.9 to 2.3 eV too high. Nine of the alloy channels weren't compared, SiGe among them. The channel's gap, which the barrier for electrons subtracts, is unchecked, as are the density, the permittivity and the bonds.", "properties": {}}, "caveats": ["The potential feels no long-range field, and it sets where the ions near the interface end up, and so the interface's dipole. Melting eight pairs again in r²SCAN moved their mean barriers by up to 0.7 eV, and the standard errors leave that out.", "A stack has a gap if r²SCAN gives it over 0.3 eV at its one k-point. The others are averaged in, and the mean is unsound if they are the majority.", "By our own rule, a cell is partly crystallised if its cations' strongest Bragg peak is over half a perfect crystal's. Glassy ones have 0.15 to 0.4 of it, and some lie between.", "The hybrid's gaps of these glasses can miss those of real films by about 2 eV either way. Silica's is 9.9 eV against a measured 8.9 (Afanas'ev and Stesmans, 2000)."], "this_stack": {"electron_barrier_ev": null, "hole_barrier_ev": null, "r2scan_gap_at_one_k_point_ev": 0.035}, "mean_of_all_stacks": {"electron_barrier_ev": null, "hole_barrier_ev": null, "percent_with_a_gap": 0.0}, "partly_crystallised": false, "strongest_bragg_peak_of_the_cations": 0.112, "mean_atom_of_the_channel_faces": {"bonds_to_insulator_anions": 1.875, "bonds_to_insulator_cations": 0.062, "bonds_along_the_face": 0.0, "share_with_under_four_bonds": 0.125}, "largest_force_left_ev_angstrom": 0.162, "quench_ps": 14.1, "structure_from_learned_potential": {"lattice_angstrom": [[11.361, 0.0, 0.0], [0.0, 11.361, 0.0], [0.0, 0.0, 35.104]], "sites_fractional": [["Ge", 0.986, 0.9607, 0.4053], ["Ge", 0.3056, 0.2732, 0.4121], ["Ge", 0.0581, 0.512, 0.4136], ["Ge", 0.2317, 0.7292, 0.4026], ["Ge", 0.5122, 0.0081, 0.4046], ["Ge", 0.7559, 0.2539, 0.4086], ["Ge", 0.5045, 0.4857, 0.3972], ["Ge", 0.7787, 0.7538, 0.4045], ["Ge", 0.1521, 0.3705, 0.3679], ["Ge", 0.3755, 0.1232, 0.3652], ["Ge", 0.1204, 0.8622, 0.3612], ["Ge", 0.3767, 0.6253, 0.3634], ["Ge", 0.6389, 0.3628, 0.3599], ["Ge", 0.8781, 0.1214, 0.3685], ["Ge", 0.636, 0.8707, 0.366], ["Ge", 0.8918, 0.6053, 0.3688], ["Ge", 0.0065, 0.251, 0.3278], ["Ge", 0.2469, 0.9979, 0.325], ["Ge", 0.9946, 0.7401, 0.3233], ["Ge", 0.2529, 0.5014, 0.3233], ["Ge", 0.4985, 0.2469, 0.323], ["Ge", 0.7538, 0.0024, 0.3249], ["Ge", 0.5027, 0.7528, 0.3251], ["Ge", 0.756, 0.5014, 0.3241], ["Ge", 0.125, 0.125, 0.2832], ["Ge", 0.375, 0.375, 0.2832], ["Ge", 0.125, 0.625, 0.2832], ["Ge", 0.375, 0.875, 0.2832], ["Ge", 0.625, 0.125, 0.2832], ["Ge", 0.875, 0.375, 0.2832], ["Ge", 0.625, 0.625, 0.2832], ["Ge", 0.875, 0.875, 0.2832], ["Ge", 0.0, 0.0, 0.2427], ["Ge", 0.25, 0.25, 0.2427], ["Ge", 0.0, 0.5, 0.2427], ["Ge", 0.25, 0.75, 0.2427], ["Ge", 0.5, 0.0, 0.2427], ["Ge", 0.75, 0.25, 0.2427], ["Ge", 0.5, 0.5, 0.2427], ["Ge", 0.75, 0.75, 0.2427], ["Ge", 0.125, 0.375, 0.2023], ["Ge", 0.375, 0.125, 0.2023], ["Ge", 0.125, 0.875, 0.2023], ["Ge", 0.375, 0.625, 0.2023], ["Ge", 0.625, 0.375, 0.2023], ["Ge", 0.875, 0.125, 0.2023], ["Ge", 0.625, 0.875, 0.2023], ["Ge", 0.875, 0.625, 0.2023], ["Ge", 0.0, 0.25, 0.1618], ["Ge", 0.25, 0.0, 0.1618], ["Ge", 0.0, 0.75, 0.1618], ["Ge", 0.25, 0.5, 0.1618], ["Ge", 0.5, 0.25, 0.1618], ["Ge", 0.75, 0.0, 0.1618], ["Ge", 0.5, 0.75, 0.1618], ["Ge", 0.75, 0.5, 0.1618], ["Ge", 0.125, 0.125, 0.1214], ["Ge", 0.375, 0.375, 0.1214], ["Ge", 0.125, 0.625, 0.1214], ["Ge", 0.375, 0.875, 0.1214], ["Ge", 0.625, 0.125, 0.1214], ["Ge", 0.875, 0.375, 0.1214], ["Ge", 0.625, 0.625, 0.1214], ["Ge", 0.875, 0.875, 0.1214], ["Ge", 0.0054, 0.0008, 0.0799], ["Ge", 0.2525, 0.2417, 0.081], ["Ge", 0.0082, 0.4927, 0.0816], ["Ge", 0.2454, 0.7535, 0.0827], ["Ge", 0.5049, 0.9991, 0.0798], ["Ge", 0.7512, 0.2469, 0.0791], ["Ge", 0.5104, 0.4963, 0.0819], ["Ge", 0.7557, 0.7433, 0.0804], ["Ge", 0.1285, 0.3657, 0.0407], ["Ge", 0.3648, 0.1077, 0.0397], ["Ge", 0.1491, 0.8947, 0.0399], ["Ge", 0.3731, 0.6207, 0.0487], ["Ge", 0.636, 0.3796, 0.0379], ["Ge", 0.8785, 0.1213, 0.0377], ["Ge", 0.6344, 0.8708, 0.0399], ["Ge", 0.8891, 0.6178, 0.042], ["Ge", 0.9834, 0.2674, 0.9984], ["Ge", 0.283, 0.9741, 0.9835], ["Ge", 0.0164, 0.7595, 0.0085], ["Ge", 0.283, 0.4765, 0.0069], ["Ge", 0.4777, 0.2623, 0.0094], ["Ge", 0.7978, 0.9537, 0.9983], ["Ge", 0.4791, 0.7542, 0.0088], ["Ge", 0.7884, 0.4873, 0.9965], ["O", 0.6818, 0.1435, 0.9236], ["O", 0.5647, 0.39, 0.6288], ["N", 0.608, 0.6123, 0.86], ["O", 0.9898, 0.4812, 0.5766], ["O", 0.0687, 0.1021, 0.7921], ["B", 0.6062, 0.053, 0.611], ["O", 0.4857, 0.725, 0.7326], ["O", 0.6799, 0.4141, 0.8728], ["N", 0.9587, 0.9591, 0.829], ["O", 0.4407, 0.4493, 0.8048], ["B", 0.9499, 0.6927, 0.7844], ["O", 0.8697, 0.895, 0.7015], ["O", 0.6391, 0.6218, 0.7642], ["B", 0.3622, 0.5342, 0.5194], ["B", 0.0305, 0.6097, 0.6651], ["B", 0.6005, 0.1687, 0.4613], ["B", 0.8828, 0.5539, 0.8904], ["O", 0.3043, 0.5987, 0.4977], ["B", 0.1311, 0.938, 0.4727], ["B", 0.4594, 0.8358, 0.8621], ["O", 0.3928, 0.8542, 0.9824], ["O", 0.6955, 0.6795, 0.4401], ["B", 0.6611, 0.854, 0.8282], ["B", 0.6416, 0.6606, 0.9583], ["O", 0.0855, 0.3698, 0.935], ["B", 0.8652, 0.2408, 0.5312], ["B", 0.6671, 0.2401, 0.5029], ["O", 0.5235, 0.2291, 0.7097], ["B", 0.6521, 0.6498, 0.6609], ["B", 0.9809, 0.114, 0.5767], ["B", 0.1727, 0.6386, 0.9502], ["N", 0.9065, 0.1045, 0.7055], ["B", 0.4369, 0.2473, 0.6848], ["O", 0.044, 0.2087, 0.5912], ["N", 0.4287, 0.7283, 0.5957], ["O", 0.461, 0.5196, 0.7421], ["B", 0.8211, 0.3023, 0.7856], ["O", 0.2701, 0.3956, 0.881], ["B", 0.9847, 0.4351, 0.9428], ["N", 0.429, 0.2322, 0.6437], ["O", 0.6905, 0.7981, 0.7963], ["O", 0.7236, 0.2155, 0.714], ["Mg", 0.4001, 0.6071, 0.6979], ["N", 0.6347, 0.1784, 0.6219], ["B", 0.3444, 0.9154, 0.4521], ["O", 0.7997, 0.5257, 0.551], ["B", 0.3606, 0.4719, 0.8721], ["B", 0.9076, 0.9876, 0.7229], ["N", 0.9757, 0.5404, 0.9203], ["O", 0.2727, 0.0216, 0.8774], ["N", 0.0129, 0.9985, 0.5843], ["O", 0.8765, 0.8616, 0.4246], ["B", 0.1004, 0.2058, 0.6255], ["B", 0.6746, 0.4231, 0.6382], ["O", 0.3477, 0.3444, 0.7562], ["N", 0.9055, 0.3943, 0.973], ["N", 0.1916, 0.2058, 0.9066], ["B", 0.8688, 0.9094, 0.8512], ["B", 0.1768, 0.0887, 0.8899], ["B", 0.8292, 0.5747, 0.6422], ["B", 0.0354, 0.9426, 0.8646], ["N", 0.8471, 0.6828, 0.7666], ["B", 0.6824, 0.0257, 0.9301], ["O", 0.6637, 0.121, 0.4913], ["B", 0.3051, 0.2597, 0.6508], ["N", 0.7085, 0.5415, 0.6493], ["O", 0.2119, 0.2521, 0.6267], ["B", 0.0719, 0.9132, 0.5997], ["N", 0.4761, 0.4477, 0.8865], ["O", 0.873, 0.4813, 0.4882], ["O", 0.8622, 0.6141, 0.6071], ["O", 0.7773, 0.9736, 0.9475], ["B", 0.8375, 0.1933, 0.7261], ["B", 0.9892, 0.0181, 0.7925], ["O", 0.6898, 0.5706, 0.4976], ["O", 0.245, 0.5578, 0.9658], ["B", 0.4186, 0.4322, 0.766], ["N", 0.1451, 0.6315, 0.4324], ["O", 0.0681, 0.0435, 0.8864], ["N", 0.5776, 0.4973, 0.445], ["B", 0.252, 0.9116, 0.863], ["O", 0.7363, 0.5877, 0.9601], ["B", 0.4357, 0.6694, 0.6313], ["O", 0.0965, 0.9961, 0.4401], ["O", 0.4456, 0.6571, 0.7956], ["B", 0.5326, 0.2672, 0.6191], ["O", 0.3815, 0.3697, 0.9875], ["B", 0.4163, 0.5625, 0.816], ["O", 0.0508, 0.6968, 0.7993], ["B", 0.2799, 0.8767, 0.52], ["O", 0.9333, 0.879, 0.8847], ["O", 0.1946, 0.8136, 0.5378], ["B", 0.386, 0.801, 0.7295], ["B", 0.7134, 0.642, 0.8715], ["O", 0.1511, 0.3194, 0.735], ["B", 0.4556, 0.3687, 0.5577], ["O", 0.5889, 0.9592, 0.9193], ["N", 0.2787, 0.7363, 0.7232], ["O", 0.3409, 0.8369, 0.8517], ["O", 0.0814, 0.5468, 0.8588], ["B", 0.6209, 0.155, 0.711], ["N", 0.2226, 0.2522, 0.4553], ["B", 0.6576, 0.5825, 0.46], ["O", 0.1302, 0.8298, 0.6145], ["O", 0.0487, 0.8879, 0.4954], ["Mg", 0.1771, 0.6881, 0.8385], ["N", 0.0612, 0.4206, 0.4659], ["B", 0.8857, 0.5398, 0.5773], ["B", 0.5054, 0.9775, 0.72], ["N", 0.4272, 0.4633, 0.5397], ["O", 0.5302, 0.659, 0.6559], ["O", 0.5609, 0.17, 0.977], ["B", 0.7231, 0.6976, 0.7762], ["O", 0.0405, 0.3849, 0.8161], ["O", 0.885, 0.1483, 0.5535], ["B", 0.0884, 0.5326, 0.5935], ["B", 0.2881, 0.287, 0.8975], ["O", 0.7662, 0.3423, 0.6374], ["B", 0.5731, 0.8402, 0.9194], ["B", 0.7469, 0.2212, 0.6333], ["B", 0.263, 0.3177, 0.7274], ["B", 0.4456, 0.0011, 0.5494], ["O", 0.7471, 0.898, 0.8526], ["O", 0.1009, 0.7158, 0.9681], ["N", 0.8828, 0.2564, 0.7569], ["B", 0.6061, 0.2127, 0.9438], ["O", 0.3346, 0.8327, 0.4239], ["N", 0.5227, 0.0498, 0.5781], ["N", 0.817, 0.6596, 0.8889], ["O", 0.7158, 0.736, 0.6771], ["O", 0.6468, 0.9588, 0.628], ["B", 0.1435, 0.3306, 0.4621], ["N", 0.0716, 0.6804, 0.695], ["N", 0.3936, 0.887, 0.5417], ["N", 0.5754, 0.2858, 0.4763], ["B", 0.933, 0.1377, 0.6666], ["O", 0.9543, 0.2966, 0.5109], ["N", 0.8849, 0.4635, 0.8609], ["B", 0.5897, 0.493, 0.8719], ["Mg", 0.8448, 0.8023, 0.9252], ["Mg", 0.8762, 0.7241, 0.7086], ["O", 0.335, 0.627, 0.6466], ["O", 0.0491, 0.1587, 0.6574], ["N", 0.3175, 0.2879, 0.6913], ["O", 0.1692, 0.6366, 0.9103], ["N", 0.4319, 0.3651, 0.4258], ["B", 0.0782, 0.5691, 0.8969], ["N", 0.609, 0.0301, 0.712], ["O", 0.3997, 0.2574, 0.9086], ["Mg", 0.224, 0.6889, 0.6082], ["Mg", 0.7111, 0.9156, 0.6763], ["B", 0.0844, 0.7948, 0.5186], ["Mg", 0.1346, 0.5902, 0.4913], ["O", 0.1832, 0.5586, 0.574], ["B", 0.1753, 0.7138, 0.709], ["B", 0.4864, 0.3427, 0.9087], ["O", 0.6067, 0.132, 0.4237], ["O", 0.4829, 0.7968, 0.8989], ["N", 0.4082, 0.921, 0.7265], ["B", 0.1066, 0.2498, 0.9335], ["O", 0.0333, 0.6917, 0.5188], ["O", 0.1415, 0.8637, 0.8587], ["O", 0.6552, 0.7687, 0.9387], ["O", 0.7506, 0.286, 0.5251], ["Mg", 0.057, 0.2646, 0.7759], ["O", 0.0525, 0.1826, 0.9612], ["O", 0.0884, 0.5736, 0.6326], ["O", 0.407, 0.1054, 0.5317], ["N", 0.77, 0.3393, 0.8158], ["O", 0.5414, 0.6424, 0.9781], ["B", 0.0006, 0.4543, 0.842], ["B", 0.4172, 0.8046, 0.5698], ["B", 0.5272, 0.3815, 0.4538], ["O", 0.3404, 0.5704, 0.8482], ["N", 0.4869, 0.2703, 0.5753], ["B", 0.5134, 0.6365, 0.7605], ["B", 0.788, 0.5242, 0.5128], ["O", 0.9307, 0.9693, 0.7609], ["O", 0.8443, 0.1513, 0.6404], ["O", 0.5445, 0.872, 0.8382], ["O", 0.4417, 0.9875, 0.4499], ["B", 0.4739, 0.1544, 0.5614], ["N", 0.2571, 0.9242, 0.4825], ["B", 0.777, 0.4048, 0.8486], ["O", 0.8982, 0.8354, 0.9828], ["O", 0.5812, 0.3237, 0.9318], ["O", 0.9104, 0.5804, 0.671], ["B", 0.9566, 0.3968, 0.4897]]}, "structure_after_r2scan": {"lattice_angstrom": [[11.361, 0.0, 0.0], [0.0, 11.361, 0.0], [0.0, 0.0, 35.104]], "sites_fractional": [["Ge", 0.9736, 0.9659, 0.4015], ["Ge", 0.2879, 0.2795, 0.4092], ["Ge", 0.0513, 0.5218, 0.4118], ["Ge", 0.2251, 0.7331, 0.4024], ["Ge", 0.5045, 0.0144, 0.4038], ["Ge", 0.7476, 0.2571, 0.4107], ["Ge", 0.4917, 0.4891, 0.3956], ["Ge", 0.7692, 0.7583, 0.4024], ["Ge", 0.1429, 0.3799, 0.365], ["Ge", 0.3678, 0.1269, 0.3644], ["Ge", 0.1145, 0.8653, 0.3601], ["Ge", 0.3719, 0.632, 0.3622], ["Ge", 0.6319, 0.3657, 0.3607], ["Ge", 0.8683, 0.1283, 0.367], ["Ge", 0.6293, 0.8767, 0.3651], ["Ge", 0.886, 0.6102, 0.368], ["Ge", 0.0037, 0.2519, 0.3267], ["Ge", 0.2454, 0.9974, 0.3243], ["Ge", 0.9933, 0.7388, 0.3229], ["Ge", 0.2531, 0.5038, 0.3224], ["Ge", 0.4972, 0.247, 0.3232], ["Ge", 0.7519, 0.0034, 0.3243], ["Ge", 0.5019, 0.7542, 0.3241], ["Ge", 0.7535, 0.4991, 0.324], ["Ge", 0.125, 0.125, 0.2832], ["Ge", 0.375, 0.375, 0.2832], ["Ge", 0.125, 0.625, 0.2832], ["Ge", 0.375, 0.875, 0.2832], ["Ge", 0.625, 0.125, 0.2832], ["Ge", 0.875, 0.375, 0.2832], ["Ge", 0.625, 0.625, 0.2832], ["Ge", 0.875, 0.875, 0.2832], ["Ge", 0.0, 0.0, 0.2427], ["Ge", 0.25, 0.25, 0.2427], ["Ge", 0.0, 0.5, 0.2427], ["Ge", 0.25, 0.75, 0.2427], ["Ge", 0.5, 0.0, 0.2427], ["Ge", 0.75, 0.25, 0.2427], ["Ge", 0.5, 0.5, 0.2427], ["Ge", 0.75, 0.75, 0.2427], ["Ge", 0.125, 0.375, 0.2023], ["Ge", 0.375, 0.125, 0.2023], ["Ge", 0.125, 0.875, 0.2023], ["Ge", 0.375, 0.625, 0.2023], ["Ge", 0.625, 0.375, 0.2023], ["Ge", 0.875, 0.125, 0.2023], ["Ge", 0.625, 0.875, 0.2023], ["Ge", 0.875, 0.625, 0.2023], ["Ge", 0.0, 0.25, 0.1618], ["Ge", 0.25, 0.0, 0.1618], ["Ge", 0.0, 0.75, 0.1618], ["Ge", 0.25, 0.5, 0.1618], ["Ge", 0.5, 0.25, 0.1618], ["Ge", 0.75, 0.0, 0.1618], ["Ge", 0.5, 0.75, 0.1618], ["Ge", 0.75, 0.5, 0.1618], ["Ge", 0.125, 0.125, 0.1214], ["Ge", 0.375, 0.375, 0.1214], ["Ge", 0.125, 0.625, 0.1214], ["Ge", 0.375, 0.875, 0.1214], ["Ge", 0.625, 0.125, 0.1214], ["Ge", 0.875, 0.375, 0.1214], ["Ge", 0.625, 0.625, 0.1214], ["Ge", 0.875, 0.875, 0.1214], ["Ge", 0.0016, 0.0039, 0.0798], ["Ge", 0.2467, 0.2465, 0.0805], ["Ge", 0.0033, 0.4967, 0.0819], ["Ge", 0.2399, 0.7573, 0.0828], ["Ge", 0.5002, 0.0039, 0.0798], ["Ge", 0.7447, 0.2514, 0.0793], ["Ge", 0.5051, 0.5004, 0.0822], ["Ge", 0.7499, 0.7489, 0.081], ["Ge", 0.1181, 0.3692, 0.0393], ["Ge", 0.3577, 0.1116, 0.0395], ["Ge", 0.1423, 0.8973, 0.0388], ["Ge", 0.3645, 0.6221, 0.0487], ["Ge", 0.6252, 0.3831, 0.0375], ["Ge", 0.8705, 0.1255, 0.0381], ["Ge", 0.6244, 0.8723, 0.0394], ["Ge", 0.8805, 0.6225, 0.0429], ["Ge", 0.9661, 0.2748, 0.9979], ["Ge", 0.2746, 0.9808, 0.9841], ["Ge", 0.0015, 0.7647, 0.0084], ["Ge", 0.2698, 0.4836, 0.0059], ["Ge", 0.465, 0.2709, 0.008], ["Ge", 0.7836, 0.9618, 0.9987], ["Ge", 0.4659, 0.7583, 0.009], ["Ge", 0.7736, 0.4975, 0.9982], ["O", 0.6679, 0.1557, 0.922], ["O", 0.5393, 0.4045, 0.626], ["N", 0.5763, 0.626, 0.8588], ["O", 0.9744, 0.508, 0.574], ["O", 0.0198, 0.1221, 0.7928], ["B", 0.5817, 0.0689, 0.6076], ["O", 0.4557, 0.7545, 0.7322], ["O", 0.6448, 0.4237, 0.8624], ["N", 0.9269, 0.9641, 0.8283], ["O", 0.3985, 0.4669, 0.7994], ["B", 0.9205, 0.7114, 0.7815], ["O", 0.8435, 0.9135, 0.6989], ["O", 0.6084, 0.6469, 0.7625], ["B", 0.3743, 0.5626, 0.5182], ["B", 0.0019, 0.631, 0.6642], ["B", 0.5827, 0.1735, 0.4606], ["B", 0.8503, 0.5581, 0.8882], ["O", 0.3059, 0.6368, 0.504], ["B", 0.1154, 0.9602, 0.4678], ["B", 0.4367, 0.8509, 0.8637], ["O", 0.383, 0.8613, 0.9828], ["O", 0.669, 0.6833, 0.4327], ["B", 0.6336, 0.8671, 0.8286], ["B", 0.6263, 0.6733, 0.9594], ["O", 0.0698, 0.3817, 0.9392], ["B", 0.8423, 0.2623, 0.5264], ["B", 0.646, 0.2523, 0.5007], ["O", 0.4968, 0.2307, 0.7063], ["B", 0.6274, 0.6643, 0.6582], ["B", 0.9527, 0.1315, 0.5718], ["B", 0.148, 0.6381, 0.9494], ["N", 0.8807, 0.1228, 0.7046], ["B", 0.4108, 0.2437, 0.6812], ["O", 0.0116, 0.2246, 0.5891], ["N", 0.4012, 0.7485, 0.5948], ["O", 0.4344, 0.5467, 0.7386], ["B", 0.7957, 0.3538, 0.7743], ["O", 0.2356, 0.4076, 0.8771], ["B", 0.9619, 0.4409, 0.9428], ["N", 0.4062, 0.2439, 0.6399], ["O", 0.6639, 0.8204, 0.7952], ["O", 0.6943, 0.2235, 0.7159], ["Mg", 0.3737, 0.6388, 0.6965], ["N", 0.6099, 0.1941, 0.6187], ["B", 0.3311, 0.9256, 0.4502], ["O", 0.7867, 0.5443, 0.5461], ["B", 0.3268, 0.4832, 0.8681], ["B", 0.8759, 0.0044, 0.7216], ["N", 0.9464, 0.5338, 0.9161], ["O", 0.242, 0.0361, 0.8757], ["N", 0.9838, 0.0147, 0.5777], ["O", 0.8698, 0.8643, 0.4222], ["B", 0.0727, 0.2091, 0.6219], ["B", 0.6492, 0.4372, 0.6364], ["O", 0.33, 0.3659, 0.7457], ["N", 0.8848, 0.4016, 0.9737], ["N", 0.1572, 0.2191, 0.9035], ["B", 0.8413, 0.9126, 0.8518], ["B", 0.1443, 0.1005, 0.8878], ["B", 0.8034, 0.589, 0.64], ["B", 0.0073, 0.9495, 0.8633], ["N", 0.817, 0.7027, 0.764], ["B", 0.6675, 0.0392, 0.9308], ["O", 0.6477, 0.1314, 0.4911], ["B", 0.2782, 0.2517, 0.6465], ["N", 0.6826, 0.5555, 0.6467], ["O", 0.1891, 0.2428, 0.6214], ["B", 0.0479, 0.9386, 0.5959], ["N", 0.4432, 0.4562, 0.8809], ["O", 0.8541, 0.5015, 0.4819], ["O", 0.8359, 0.6275, 0.6048], ["O", 0.7624, 0.9872, 0.9486], ["B", 0.8124, 0.215, 0.7237], ["B", 0.9483, 0.0307, 0.793], ["O", 0.6742, 0.593, 0.4938], ["O", 0.2323, 0.5735, 0.9667], ["B", 0.3899, 0.4559, 0.7603], ["N", 0.1438, 0.6331, 0.432], ["O", 0.0366, 0.0525, 0.8846], ["N", 0.5583, 0.5027, 0.4439], ["B", 0.2259, 0.9238, 0.8627], ["O", 0.7252, 0.6067, 0.9637], ["B", 0.411, 0.6847, 0.6297], ["O", 0.0871, 0.0123, 0.4337], ["O", 0.4132, 0.6758, 0.7938], ["B", 0.5101, 0.2838, 0.6151], ["O", 0.3684, 0.3776, 0.9864], ["B", 0.3794, 0.5795, 0.8125], ["O", 0.0232, 0.7134, 0.7953], ["B", 0.2557, 0.8944, 0.5165], ["O", 0.9099, 0.8805, 0.8842], ["O", 0.1649, 0.83, 0.5318], ["B", 0.3551, 0.8285, 0.7294], ["B", 0.6801, 0.6516, 0.8723], ["O", 0.1305, 0.3169, 0.733], ["B", 0.4515, 0.3871, 0.5525], ["O", 0.572, 0.9732, 0.9214], ["N", 0.2498, 0.7653, 0.7198], ["O", 0.318, 0.8507, 0.8545], ["O", 0.0481, 0.5625, 0.8556], ["B", 0.5953, 0.1603, 0.7097], ["N", 0.1972, 0.2541, 0.4502], ["B", 0.6379, 0.592, 0.4567], ["O", 0.1093, 0.8594, 0.6121], ["O", 0.0254, 0.9228, 0.4905], ["Mg", 0.1425, 0.7013, 0.8357], ["N", 0.0225, 0.4112, 0.4529], ["B", 0.8657, 0.56, 0.5742], ["B", 0.4789, 0.9922, 0.7198], ["N", 0.4449, 0.4832, 0.5327], ["O", 0.5058, 0.6781, 0.6542], ["O", 0.5404, 0.1857, 0.9727], ["B", 0.6943, 0.7205, 0.7745], ["O", 0.0086, 0.4076, 0.8106], ["O", 0.8598, 0.1685, 0.5484], ["B", 0.065, 0.5616, 0.5935], ["B", 0.2542, 0.2996, 0.8941], ["O", 0.7406, 0.3556, 0.6369], ["B", 0.5556, 0.8543, 0.9208], ["B", 0.7213, 0.2355, 0.632], ["B", 0.2407, 0.3189, 0.723], ["B", 0.4188, 0.0183, 0.5467], ["O", 0.7203, 0.9, 0.8546], ["O", 0.0667, 0.71, 0.9657], ["N", 0.8627, 0.2961, 0.7492], ["B", 0.5849, 0.2253, 0.9389], ["O", 0.3259, 0.8389, 0.4232], ["N", 0.4957, 0.0652, 0.5757], ["N", 0.7841, 0.6627, 0.8907], ["O", 0.6937, 0.7499, 0.6738], ["O", 0.6258, 0.976, 0.6246], ["B", 0.109, 0.3251, 0.4534], ["N", 0.0411, 0.7049, 0.6934], ["N", 0.3641, 0.9048, 0.5397], ["N", 0.5516, 0.2902, 0.4744], ["B", 0.9077, 0.1498, 0.6648], ["O", 0.9313, 0.3158, 0.506], ["N", 0.8507, 0.4811, 0.8547], ["B", 0.5559, 0.504, 0.8665], ["Mg", 0.8257, 0.805, 0.9264], ["Mg", 0.8476, 0.7414, 0.7066], ["O", 0.3113, 0.6397, 0.6453], ["O", 0.0234, 0.1632, 0.6544], ["N", 0.2865, 0.2697, 0.6875], ["O", 0.1426, 0.629, 0.9098], ["N", 0.4131, 0.3716, 0.4233], ["B", 0.0493, 0.5697, 0.8945], ["N", 0.5845, 0.0346, 0.7091], ["O", 0.3656, 0.2692, 0.9052], ["Mg", 0.1994, 0.7184, 0.6129], ["Mg", 0.6874, 0.9261, 0.6722], ["B", 0.048, 0.8275, 0.5135], ["Mg", 0.1438, 0.6463, 0.5219], ["O", 0.1608, 0.5957, 0.5742], ["B", 0.1445, 0.7419, 0.707], ["B", 0.4549, 0.3512, 0.9031], ["O", 0.597, 0.1359, 0.4232], ["O", 0.466, 0.8119, 0.8999], ["N", 0.3751, 0.9507, 0.7292], ["B", 0.0815, 0.261, 0.933], ["O", 0.9946, 0.7257, 0.5156], ["O", 0.1162, 0.8734, 0.8573], ["O", 0.6377, 0.7818, 0.94], ["O", 0.7286, 0.3087, 0.5205], ["Mg", 0.027, 0.2811, 0.774], ["O", 0.0255, 0.19, 0.9593], ["O", 0.0648, 0.5986, 0.6318], ["O", 0.3843, 0.1225, 0.5279], ["N", 0.731, 0.4016, 0.8005], ["O", 0.5231, 0.6488, 0.9767], ["B", 0.968, 0.4744, 0.8371], ["B", 0.3876, 0.8233, 0.5684], ["B", 0.5057, 0.3869, 0.4525], ["O", 0.3052, 0.5837, 0.8449], ["N", 0.4666, 0.2865, 0.5715], ["B", 0.4841, 0.6614, 0.7592], ["B", 0.7736, 0.5451, 0.508], ["O", 0.8928, 0.9867, 0.7599], ["O", 0.8165, 0.1636, 0.6397], ["O", 0.5175, 0.8867, 0.8382], ["O", 0.4305, 0.9953, 0.4486], ["B", 0.4504, 0.1703, 0.558], ["N", 0.2386, 0.9404, 0.4787], ["B", 0.7421, 0.4348, 0.8385], ["O", 0.8821, 0.8432, 0.9837], ["O", 0.5543, 0.3307, 0.9239], ["O", 0.8845, 0.5952, 0.669], ["B", 0.9306, 0.4104, 0.4818]]}, "definitions": "The barrier for holes is the channel's valence edge less the insulator's, and that for electrons is the insulator's conduction edge less the channel's. By our own rule, the glass's valence edge passes over one filled level for every 20 anions, which in oxides usually puts it 0.2 to 0.7 eV under the highest, and with nitrogen can put it further. Its conduction edge passes over up to as many empty levels that are spread over fewer than ten atoms.", "notes_on_the_results": {"why_null": "Most of this design's stacks have no gap, so charge can cross their interfaces and pin the line-up. The mean barriers are left null, as are those of each stack with no gap."}, "run_times": ["r²SCAN and HSE06 on the channel's crystal in our DFT code (8 atoms): 44 s on 16 vCPUs (Intel Xeon).", "melt, quench and vibrations of the glass with PET-MAD, 6 runs (138 atoms): 2,849 to 3,872 s each on 4 vCPUs (AMD EPYC).", "r²SCAN relaxation of the glass in our DFT code, 6 runs (138 atoms): 164 to 1,319 s each on 16 vCPUs (AMD EPYC, Intel Xeon).", "levels of the glass in our DFT code, once with HSE06 and twice with dielectric-dependent PBE0, 6 runs (138 atoms): 234 to 450 s each on 16 vCPUs (AMD EPYC).", "melt and quench of the insulator on the channel with PET-MAD, 10 runs (276 atoms): 718 to 1,959 s each on 16 vCPUs (AMD EPYC, Intel Xeon).", "r²SCAN relaxation of the stack in our DFT code, 10 runs (276 atoms): 259 to 540 s each on 16 vCPUs (AMD EPYC, Intel Xeon)."]}